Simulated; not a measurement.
{"series": "Wet etching by water, with 3 further water molecules: SiH₂(OH) bound to a substituted Si", "what_changes": "the group that leaves", "about": "These values are gathered from the members' own records, and the series may have further members that aren't given here. A pair of members is compared in the methods that have both. The methods disagree on it if two put it in opposite orders, each by more than any stated margin, and it's otherwise too close to tell if one is within that margin. Signs are counted likewise. A percentage is null where the mean size is within the margin. Agreement between methods doesn't show that they're right.", "quantities": [{"quantity": "the free-energy barrier at 25 °C, in kJ/mol, as the largest rise from the separate reactants, their complex or an intermediate", "methods_and_checks": ["Each cluster is a free molecule, whose name gives the bond that breaks after a dash, or as atoms 1 and 2 of its SMILES, and one step's rate isn't a film's etch rate. The functionals' values are def2-TZVPD single points by PySCF 2.15.1, in SMD water unless another continuum is named, on B3LYP-D4's structures, which a learned potential proposed, and with B3LYP-D4's vibrations. Any CCSD(T) is Psi4 1.11's DLPNO, with MP2's correction to the basis limit and ωB97M-V's solvation. The separate reactants are the cluster alone, and the etchant with its waters, each at 1 mol/L but for water, which is pure. Every method's barrier is along the path whose top is the lowest found by ωB97M-V, though it may start from a minimum beside that path, and every method's highest free energy is on that same path, which needn't be the lowest by the other methods. These calculations missed their check against measurements. ωB97M-V's barriers are 13 kJ/mol (17%) off on average for molecules in water, and order 49 of 53 clearly different pairs rightly, but its differences are about as far off as the measured ones are large. Against films' etch rates it's 27 kJ/mol (30%) off for Si, Ge and their compounds, and 44 (54%) too low for metals' oxides. It orders only 24 of 35 clear pairs of films rightly, and wrongly makes nitride faster than silica in dilute HF, and Ge slower than Si in H₂O₂."], "members": [{"member": "SiH₂(OH)–SiH₃", "note": "Direct.", "ωB97M-V": 101.8, "PBE0-D3(BJ)": 101.2, "r²SCAN-D4": 98.8, "LC-ωPBE-D3(BJ)": 117.7, "CCSD(T)": 114.3, "ωB97M-V in C-PCM": 110.2}, {"member": "SiH₂(OH)–SiH₂OH", "note": "Associative.", "ωB97M-V": 107.7, "PBE0-D3(BJ)": 106.7, "r²SCAN-D4": 104.5, "LC-ωPBE-D3(BJ)": 122.5, "CCSD(T)": 124.7, "ωB97M-V in C-PCM": 109.4}, {"member": "SiH₂(OH)–Si(OH)₃", "note": "Associative.", "ωB97M-V": 109.1, "PBE0-D3(BJ)": 113.5, "r²SCAN-D4": 113.6, "LC-ωPBE-D3(BJ)": 126.4, "CCSD(T)": 130.1, "ωB97M-V in C-PCM": 115.9}, {"member": "SiH₂(OH)–SiH₂F", "note": "Associative.", "ωB97M-V": 99.5, "PBE0-D3(BJ)": 100.6, "r²SCAN-D4": 98.3, "LC-ωPBE-D3(BJ)": 116.5, "CCSD(T)": 117.3, "ωB97M-V in C-PCM": 108.4}, {"member": "SiH₂(OH)–SiF₃", "note": "Associative. Its record lists a doubt.", "ωB97M-V": 49.2, "PBE0-D3(BJ)": 52.8, "r²SCAN-D4": 55.0, "LC-ωPBE-D3(BJ)": 61.7, "CCSD(T)": 68.4, "ωB97M-V in C-PCM": 57.6}, {"member": "SiH₂(OH)–SiH₂CH₃", "note": "Direct.", "ωB97M-V": 130.1, "PBE0-D3(BJ)": 130.0, "r²SCAN-D4": 126.8, "LC-ωPBE-D3(BJ)": 146.5, "CCSD(T)": 141.1, "ωB97M-V in C-PCM": 137.4}, {"member": "SiH₂(OH)–SiH₂BH₃⁻", "note": "Direct.", "ωB97M-V": 176.7, "PBE0-D3(BJ)": 166.1, "r²SCAN-D4": 162.3, "LC-ωPBE-D3(BJ)": 188.8, "CCSD(T)": 185.0, "ωB97M-V in C-PCM": 183.7}, {"member": "SiH₂(OH)–SiH₂PH₂", "note": "Direct.", "ωB97M-V": 101.2, "PBE0-D3(BJ)": 102.6, "r²SCAN-D4": 100.3, "LC-ωPBE-D3(BJ)": 118.5, "CCSD(T)": 114.8, "ωB97M-V in C-PCM": 112.0}], "agreement": {"margin": 4.0, "all methods": {"on_each_member's_sign": {"agree": 8, "disagree": 0}, "on_each_pair's_order": {"agree": 20, "disagree": 0, "too_close_to_tell": 8}}, "PBE0-D3(BJ) against ωB97M-V": {"on_each_member's_sign": {"agree": 8, "disagree": 0}, "on_each_pair's_order": {"agree": 24, "disagree": 0, "too_close_to_tell": 4}, "mean_difference": -0.225, "mean_absolute_difference_as_percent_of_the_mean_size": 2.6, "mean_absolute_difference_in_changes_between_members_as_percent_of_their_mean_size": 12.6}, "r²SCAN-D4 against ωB97M-V": {"on_each_member's_sign": {"agree": 8, "disagree": 0}, "on_each_pair's_order": {"agree": 24, "disagree": 0, "too_close_to_tell": 4}, "mean_difference": -1.96, "mean_absolute_difference_as_percent_of_the_mean_size": 4.1, "mean_absolute_difference_in_changes_between_members_as_percent_of_their_mean_size": 17.6}, "LC-ωPBE-D3(BJ) against ωB97M-V": {"on_each_member's_sign": {"agree": 8, "disagree": 0}, "on_each_pair's_order": {"agree": 23, "disagree": 0, "too_close_to_tell": 5}, "mean_difference": 15.4, "mean_absolute_difference_as_percent_of_the_mean_size": 14.1, "mean_absolute_difference_in_changes_between_members_as_percent_of_their_mean_size": 6.3}, "CCSD(T) against ωB97M-V": {"on_each_member's_sign": {"agree": 8, "disagree": 0}, "on_each_pair's_order": {"agree": 24, "disagree": 0, "too_close_to_tell": 4}, "mean_difference": 15.1, "mean_absolute_difference_as_percent_of_the_mean_size": 13.8, "mean_absolute_difference_in_changes_between_members_as_percent_of_their_mean_size": 13.9}, "ωB97M-V in C-PCM against ωB97M-V": {"on_each_member's_sign": {"agree": 8, "disagree": 0}, "on_each_pair's_order": {"agree": 20, "disagree": 0, "too_close_to_tell": 8}, "mean_difference": 7.41, "mean_absolute_difference_as_percent_of_the_mean_size": 6.8, "mean_absolute_difference_in_changes_between_members_as_percent_of_their_mean_size": 7.4}}}, {"quantity": "the path's highest free energy above the separate reactants at 25 °C, in kJ/mol", "methods_and_checks": ["Each cluster is a free molecule, whose name gives the bond that breaks after a dash, or as atoms 1 and 2 of its SMILES, and one step's rate isn't a film's etch rate. The functionals' values are def2-TZVPD single points by PySCF 2.15.1, in SMD water unless another continuum is named, on B3LYP-D4's structures, which a learned potential proposed, and with B3LYP-D4's vibrations. Any CCSD(T) is Psi4 1.11's DLPNO, with MP2's correction to the basis limit and ωB97M-V's solvation. The separate reactants are the cluster alone, and the etchant with its waters, each at 1 mol/L but for water, which is pure. Every method's barrier is along the path whose top is the lowest found by ωB97M-V, though it may start from a minimum beside that path, and every method's highest free energy is on that same path, which needn't be the lowest by the other methods. These calculations missed their check against measurements. ωB97M-V's barriers are 13 kJ/mol (17%) off on average for molecules in water, and order 49 of 53 clearly different pairs rightly, but its differences are about as far off as the measured ones are large. Against films' etch rates it's 27 kJ/mol (30%) off for Si, Ge and their compounds, and 44 (54%) too low for metals' oxides. It orders only 24 of 35 clear pairs of films rightly, and wrongly makes nitride faster than silica in dilute HF, and Ge slower than Si in H₂O₂."], "members": [{"member": "SiH₂(OH)–SiH₃", "ωB97M-V": 101.8, "PBE0-D3(BJ)": 101.2, "r²SCAN-D4": 98.8, "LC-ωPBE-D3(BJ)": 117.7, "CCSD(T)": 114.3, "ωB97M-V in C-PCM": 110.2}, {"member": "SiH₂(OH)–SiH₂OH", "ωB97M-V": 107.7, "PBE0-D3(BJ)": 106.7, "r²SCAN-D4": 104.5, "LC-ωPBE-D3(BJ)": 122.5, "CCSD(T)": 124.7, "ωB97M-V in C-PCM": 109.4}, {"member": "SiH₂(OH)–Si(OH)₃", "ωB97M-V": 109.1, "PBE0-D3(BJ)": 110.5, "r²SCAN-D4": 109.9, "LC-ωPBE-D3(BJ)": 126.4, "CCSD(T)": 130.1, "ωB97M-V in C-PCM": 115.9}, {"member": "SiH₂(OH)–SiH₂F", "ωB97M-V": 99.5, "PBE0-D3(BJ)": 100.6, "r²SCAN-D4": 98.3, "LC-ωPBE-D3(BJ)": 116.5, "CCSD(T)": 117.3, "ωB97M-V in C-PCM": 108.4}, {"member": "SiH₂(OH)–SiF₃", "ωB97M-V": 49.2, "PBE0-D3(BJ)": 52.8, "r²SCAN-D4": 55.0, "LC-ωPBE-D3(BJ)": 61.7, "CCSD(T)": 68.4, "ωB97M-V in C-PCM": 57.6}, {"member": "SiH₂(OH)–SiH₂CH₃", "ωB97M-V": 130.1, "PBE0-D3(BJ)": 130.0, "r²SCAN-D4": 126.8, "LC-ωPBE-D3(BJ)": 146.5, "CCSD(T)": 141.1, "ωB97M-V in C-PCM": 137.4}, {"member": "SiH₂(OH)–SiH₂BH₃⁻", "ωB97M-V": 176.7, "PBE0-D3(BJ)": 166.1, "r²SCAN-D4": 162.3, "LC-ωPBE-D3(BJ)": 188.8, "CCSD(T)": 185.0, "ωB97M-V in C-PCM": 183.7}, {"member": "SiH₂(OH)–SiH₂PH₂", "ωB97M-V": 101.2, "PBE0-D3(BJ)": 102.6, "r²SCAN-D4": 100.3, "LC-ωPBE-D3(BJ)": 118.5, "CCSD(T)": 114.8, "ωB97M-V in C-PCM": 112.0}], "agreement": {"margin": 4.0, "all methods": {"on_each_member's_sign": {"agree": 8, "disagree": 0}, "on_each_pair's_order": {"agree": 20, "disagree": 0, "too_close_to_tell": 8}}, "PBE0-D3(BJ) against ωB97M-V": {"on_each_member's_sign": {"agree": 8, "disagree": 0}, "on_each_pair's_order": {"agree": 24, "disagree": 0, "too_close_to_tell": 4}, "mean_difference": -0.6, "mean_absolute_difference_as_percent_of_the_mean_size": 2.3, "mean_absolute_difference_in_changes_between_members_as_percent_of_their_mean_size": 11.0}, "r²SCAN-D4 against ωB97M-V": {"on_each_member's_sign": {"agree": 8, "disagree": 0}, "on_each_pair's_order": {"agree": 24, "disagree": 0, "too_close_to_tell": 4}, "mean_difference": -2.42, "mean_absolute_difference_as_percent_of_the_mean_size": 3.7, "mean_absolute_difference_in_changes_between_members_as_percent_of_their_mean_size": 15.9}, "LC-ωPBE-D3(BJ) against ωB97M-V": {"on_each_member's_sign": {"agree": 8, "disagree": 0}, "on_each_pair's_order": {"agree": 23, "disagree": 0, "too_close_to_tell": 5}, "mean_difference": 15.4, "mean_absolute_difference_as_percent_of_the_mean_size": 14.1, "mean_absolute_difference_in_changes_between_members_as_percent_of_their_mean_size": 6.3}, "CCSD(T) against ωB97M-V": {"on_each_member's_sign": {"agree": 8, "disagree": 0}, "on_each_pair's_order": {"agree": 24, "disagree": 0, "too_close_to_tell": 4}, "mean_difference": 15.1, "mean_absolute_difference_as_percent_of_the_mean_size": 13.8, "mean_absolute_difference_in_changes_between_members_as_percent_of_their_mean_size": 13.9}, "ωB97M-V in C-PCM against ωB97M-V": {"on_each_member's_sign": {"agree": 8, "disagree": 0}, "on_each_pair's_order": {"agree": 20, "disagree": 0, "too_close_to_tell": 8}, "mean_difference": 7.41, "mean_absolute_difference_as_percent_of_the_mean_size": 6.8, "mean_absolute_difference_in_changes_between_members_as_percent_of_their_mean_size": 7.4}}}, {"quantity": "the free energy of the whole reaction with the neutral reagent, between separate molecules with no explicit water at 25 °C, in kJ/mol", "methods_and_checks": ["Each cluster is a free molecule, whose name gives the bond that breaks after a dash, or as atoms 1 and 2 of its SMILES, and one step's rate isn't a film's etch rate. The functionals' values are def2-TZVPD single points by PySCF 2.15.1, in SMD water unless another continuum is named, on B3LYP-D4's structures, which a learned potential proposed, and with B3LYP-D4's vibrations. Any CCSD(T) is Psi4 1.11's DLPNO, with MP2's correction to the basis limit and ωB97M-V's solvation. The separate reactants are the cluster alone, and the etchant with its waters, each at 1 mol/L but for water, which is pure.", "Against eight measured equilibria, ωB97M-V's net reactions are 28 kJ/mol (109%) too favourable for the four in which HF replaces a borate's OH, and 6 (47%) off on average for the rest."], "members": [{"member": "SiH₂(OH)–SiH₃", "ωB97M-V": -119.4, "PBE0-D3(BJ)": -98.7, "r²SCAN-D4": -112.8, "LC-ωPBE-D3(BJ)": -105.2, "CCSD(T)": -114.3, "ωB97M-V in C-PCM": -123.4}, {"member": "SiH₂(OH)–SiH₂OH", "ωB97M-V": -128.6, "PBE0-D3(BJ)": -107.6, "r²SCAN-D4": -121.7, "LC-ωPBE-D3(BJ)": -114.0, "CCSD(T)": -124.3, "ωB97M-V in C-PCM": -132.5}, {"member": "SiH₂(OH)–Si(OH)₃", "ωB97M-V": -134.7, "PBE0-D3(BJ)": -114.6, "r²SCAN-D4": -127.8, "LC-ωPBE-D3(BJ)": -119.8, "CCSD(T)": -131.3, "ωB97M-V in C-PCM": -138.6}, {"member": "SiH₂(OH)–SiH₂F", "ωB97M-V": -127.8, "PBE0-D3(BJ)": -107.3, "r²SCAN-D4": -121.3, "LC-ωPBE-D3(BJ)": -113.4, "CCSD(T)": -123.9, "ωB97M-V in C-PCM": -131.6}, {"member": "SiH₂(OH)–SiF₃", "ωB97M-V": -129.0, "PBE0-D3(BJ)": -110.0, "r²SCAN-D4": -123.7, "LC-ωPBE-D3(BJ)": -115.0, "CCSD(T)": -128.0, "ωB97M-V in C-PCM": -132.9}, {"member": "SiH₂(OH)–SiH₂CH₃", "ωB97M-V": -122.5, "PBE0-D3(BJ)": -101.0, "r²SCAN-D4": -115.4, "LC-ωPBE-D3(BJ)": -107.6, "CCSD(T)": -117.5, "ωB97M-V in C-PCM": -127.0}, {"member": "SiH₂(OH)–SiH₂BH₃⁻", "ωB97M-V": -113.9, "PBE0-D3(BJ)": -93.5, "r²SCAN-D4": -106.9, "LC-ωPBE-D3(BJ)": -100.8, "CCSD(T)": -109.3, "ωB97M-V in C-PCM": -118.2}, {"member": "SiH₂(OH)–SiH₂PH₂", "ωB97M-V": -115.6, "PBE0-D3(BJ)": -93.3, "r²SCAN-D4": -107.5, "LC-ωPBE-D3(BJ)": -100.6, "CCSD(T)": -110.3, "ωB97M-V in C-PCM": -120.8}], "agreement": {"margin": 4.0, "all methods": {"on_each_member's_sign": {"agree": 8, "disagree": 0}, "on_each_pair's_order": {"agree": 21, "disagree": 0, "too_close_to_tell": 7}}, "PBE0-D3(BJ) against ωB97M-V": {"on_each_member's_sign": {"agree": 8, "disagree": 0}, "on_each_pair's_order": {"agree": 22, "disagree": 0, "too_close_to_tell": 6}, "mean_difference": 20.7, "mean_absolute_difference_as_percent_of_the_mean_size": 16.7, "mean_absolute_difference_in_changes_between_members_as_percent_of_their_mean_size": 13.1}, "r²SCAN-D4 against ωB97M-V": {"on_each_member's_sign": {"agree": 8, "disagree": 0}, "on_each_pair's_order": {"agree": 22, "disagree": 0, "too_close_to_tell": 6}, "mean_difference": 6.8, "mean_absolute_difference_as_percent_of_the_mean_size": 5.5, "mean_absolute_difference_in_changes_between_members_as_percent_of_their_mean_size": 9.7}, "LC-ωPBE-D3(BJ) against ωB97M-V": {"on_each_member's_sign": {"agree": 8, "disagree": 0}, "on_each_pair's_order": {"agree": 22, "disagree": 0, "too_close_to_tell": 6}, "mean_difference": 14.4, "mean_absolute_difference_as_percent_of_the_mean_size": 11.6, "mean_absolute_difference_in_changes_between_members_as_percent_of_their_mean_size": 8.2}, "CCSD(T) against ωB97M-V": {"on_each_member's_sign": {"agree": 8, "disagree": 0}, "on_each_pair's_order": {"agree": 21, "disagree": 0, "too_close_to_tell": 7}, "mean_difference": 4.07, "mean_absolute_difference_as_percent_of_the_mean_size": 3.3, "mean_absolute_difference_in_changes_between_members_as_percent_of_their_mean_size": 17.2}, "ωB97M-V in C-PCM against ωB97M-V": {"on_each_member's_sign": {"agree": 8, "disagree": 0}, "on_each_pair's_order": {"agree": 22, "disagree": 0, "too_close_to_tell": 6}, "mean_difference": -4.19, "mean_absolute_difference_as_percent_of_the_mean_size": 3.4, "mean_absolute_difference_in_changes_between_members_as_percent_of_their_mean_size": 5.7}}}]}